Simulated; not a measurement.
{"formula": "Mg(AsF6)2", "space_group": "P-1", "property": "Seebeck coefficient against doping and temperature", "of": {"carriers": "electrons"}, "method": {"name": "Boltzmann equation at a constant relaxation time, on r²SCAN's bands with spin–orbit coupling and without rVV10", "program": "The DFT code and BoltzTraP2 26.3.1", "known_error": "In our only tests with gaps over 1 eV in r²SCAN, on three oxides and TiCoSb, whose gaps reach 2.2 eV, it fell short of all 14 measured coefficients, typically by a third."}, "notes": ["BoltzTraP2 interpolated the bands from 200 k-points that symmetry leaves distinct, and misses further points near the edges by about 1 meV.", "Each mass is that of one parabolic band with as many electrons and the same conductivity or Seebeck coefficient.", "The values without an axis are for grains of all orientations side by side. In so low a symmetry the axes are the conductivity's principal ones, which are found anew at each doping and temperature.", "While one sign of carrier conducts, the coefficient depends on how the relaxation time changes with energy, and not on its length. The second set of values has scattering in proportion to the density of states, which in doped crystals missed measurements by more, nearly always falling short, and sometimes had the wrong sign.", "The highest power factor is sought among the dopings of 10¹⁷ to 10²¹ per cm³ that give the coefficient the carriers' own sign, and leave the Fermi level within 0.5 eV of the gap.", "Doping only moves the Fermi level in the static crystal's bands, which is crude at 10²¹ per cm³. Phonon drag and polarons are left out, and whether the crystal can be so doped or so heated isn't calculated.", "The remaining notes are on the crystal's structure and ground state.", "The gap of a halide in r²SCAN+rVV10 is typically 25 to 35% too narrow, by our tests."], "structure": {"cell": {"a": 4.818, "b": 5.165, "c": 8.346, "alpha": 74.37, "beta": 89.49, "gamma": 62.41}, "sites": [["Mg", "1a", 0, 0, 0], ["As", "2i", 0.2638, 0.5054, 0.7395], ["F", "2i", 0.0197, 0.2743, 0.427], ["F", "2i", 0.0168, 0.7229, 0.8689], ["F", "2i", 0.0825, 0.2668, 0.8056], ["F", "2i", 0.4407, 0.7292, 0.7091], ["F", "2i", 0.4651, 0.7361, 0.0679], ["F", "2i", 0.4865, 0.7393, 0.3595]], "relaxed_in": "r²SCAN+rVV10", "starting_structure": "a guess, made by putting other elements into another crystal's structure, and relaxing or resizing it with learned potentials"}, "values": {"net_doping_per_cm3": [1e+18, 1e+19, 1e+20, 1e+21], "seebeck_coefficient_microvolt_per_K": {"300 K": [-484, -288, -117, -27], "600 K": [-575, -378, -190, -53], "900 K": [-628, -430, -237, -77]}, "seebeck_coefficient_with_scattering_by_density_of_states_microvolt_per_K": {"300 K": [-431, -239, -80, -2], "600 K": [-521, -324, -141, -15], "900 K": [-571, -374, -183, -31]}, "seebeck_coefficient_by_axis_microvolt_per_K": {"best conducting": {"300 K": [-484, -289, -118, -32], "600 K": [-578, -380, -193, -62], "900 K": [-633, -436, -244, -88]}, "second": {"300 K": [-484, -289, -118, -31], "600 K": [-576, -379, -192, -60], "900 K": [-632, -434, -242, -85]}, "third": {"300 K": [-483, -288, -115, -12], "600 K": [-571, -373, -185, -26], "900 K": [-616, -418, -224, -45]}}, "conductivity_over_relaxation_time_1e18_per_ohm_m_s": {"300 K": [0.029, 0.29, 2.8, 21], "600 K": [0.027, 0.27, 2.6, 20], "900 K": [0.025, 0.25, 2.4, 19]}, "conductivity_over_relaxation_time_by_axis_1e18_per_ohm_m_s": {"best conducting": {"300 K": [0.033, 0.33, 3.2, 25], "600 K": [0.031, 0.31, 3.0, 25], "900 K": [0.029, 0.29, 2.8, 24]}, "second": {"300 K": [0.028, 0.28, 2.7, 21], "600 K": [0.027, 0.27, 2.6, 21], "900 K": [0.025, 0.25, 2.4, 20]}, "third": {"300 K": [0.027, 0.26, 2.5, 16], "600 K": [0.024, 0.24, 2.3, 15], "900 K": [0.022, 0.22, 2.1, 13]}}, "fermi_level_above_the_conduction_band_bottom_eV": {"300 K": [-0.08, -0.02, 0.07, 0.33], "600 K": [-0.22, -0.1, 0.04, 0.32], "900 K": [-0.38, -0.2, 0.0, 0.31]}, "conductivity_mass_in_electron_masses": {"300 K": [0.96, 0.97, 1.0, 1.3], "600 K": [1.0, 1.0, 1.1, 1.4], "900 K": [1.1, 1.1, 1.2, 1.5]}, "seebeck_mass_in_electron_masses": {"300 K": [0.93, 0.93, 0.94, 0.89], "600 K": [0.94, 0.94, 0.95, 0.89], "900 K": [0.94, 0.94, 0.95, 0.89]}, "highest_power_factor_over_relaxation_time_1e10_W_per_m_K2_s": {"300 K": 3.9, "600 K": 10, "900 K": 16}, "doping_at_that_power_factor_per_cm3": {"300 K": 7e+19, "600 K": 2e+20, "900 K": 3e+20}, "seebeck_coefficient_at_that_power_factor_microvolt_per_K": {"300 K": -136, "600 K": -144, "900 K": -158}, "gap_of_these_bands_eV": 6.13}, "ground_state": {"method": "r²SCAN+rVV10", "program": "dft", "energy_above_hull_meV_per_atom": 0, "magnetic_order": "none"}, "notes_on_the_results": {"notes": ["The bands have a gap of 6.13 eV, against a gap of 6.13 eV without spin–orbit coupling.", "Within 0.3 eV of their bottom, the conduction bands have minima at Γ (one valley)."]}, "run_times": {"this_property": ["r²SCAN single point (15 atoms, 60 k-points): 10 s on 4 vCPUs (AMD EPYC).", "r²SCAN single point (15 atoms, 224 k-points): 8 s on 16 vCPUs (AMD EPYC).", "r²SCAN single point with band energies (15 atoms, 60 k-points, bands at 193 k-points): 15 s on 16 vCPUs (AMD EPYC).", "r²SCAN single point with band energies (15 atoms, 60 k-points, bands at 22 k-points): 10 s on 4 vCPUs (AMD EPYC).", "r²SCAN+SOC single point with band energies, 2 runs (15 atoms, 60 k-points): 29 s (bands at 114 k-points) and 33 s (bands at 126 k-points) on 16 vCPUs (AMD EPYC).", "BoltzTraP2, band interpolation and Boltzmann transport (15 atoms, 18 bands, 200 irreducible k-points): 8 s on 4 vCPUs (AMD EPYC).", "BoltzTraP2, band interpolation and search for valleys (15 atoms, 18 bands, 200 irreducible k-points): 3 s on 4 vCPUs (AMD EPYC).", "Together these used 25 vCPU-minutes."]}}